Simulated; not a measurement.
{"material": "amorphous Y₀.₈Hf₀.₂O₀.₉₇N₀.₄₂ on GaN", "family": "amorphous insulators on GaN and silicon carbide", "design": {"channel": "GaN", "host": "Y", "guest": "Hf", "share": 0.2, "nitrogen": 0.3}, "what": "one periodic stack of amorphous Y₀.₈Hf₀.₂O₀.₉₇N₀.₄₂ and GaN(0001), with two interfaces", "formula": "Ga120Hf9Y36H18N142O48", "method": "Quenched from the melt with the learned potential PET-MAD, and partly relaxed in r²SCAN with the channel's inner planes held. The barriers use this stack's line-up, HSE06 edges for the channel, and dielectric-dependent PBE0 edges for the vibrating glass. The channel is two mirrored halves, whose backs are capped with hydrogen and face each other across a gap.", "check_against_measurements": {"summary": "Barriers for holes were compared with 18 photoemission values from three groups, mostly of simple oxides on GaN. A change of insulator within one group's values was 0.63 eV off, against 1.03 eV for predicting no change, but among the metal oxides alone it was hardly better than predicting no change. Barriers for electrons failed the same check (1.6 eV off, no better than no change), and oxynitrides, the interface's own dipole and the other properties are unchecked.", "properties": {"barrier for holes": {"bar": "missed, with an error in a change of 0.63 eV, where 0.5 was allowed and predicting no change gives 1.03", "least_change_taken_as_resolved": "0.65 eV"}}, "failed": {"barrier for electrons": "an error in a change of 1.63 eV, against a bar of 0.50 and 1.60 for predicting no change"}}, "known_limit": "Against 12 measured cases on GaN and SiC, ten of this method's conduction edges were within about 0.8 eV, as often high as low. MgO's was about 3 eV too low, and that of an oxide of Al and Ti 1.5 eV too high. So a change in the barrier for electrons between insulators was no better than predicting none.", "caveats": ["By our own rule, a cell is partly crystallised if its cations' strongest Bragg peak is over half a perfect crystal's. Glassy ones have 0.15 to 0.4 of it, and some lie between.", "The hybrid's gaps of these glasses can miss those of real films by about 2 eV either way. Silica's is 9.9 eV against a measured 8.9 (Afanas'ev and Stesmans, 2000), and MgO's barriers on GaN are 2.3 eV for holes and 0.1 for electrons, against a measured 1.2 and 2.8 (Supardan and colleagues, 2019)."], "quench_ps": 13.8, "partly_crystallised": false, "strongest_bragg_peak_of_the_cations": 0.449, "barriers_ev": {"electrons": 1.003, "holes": -0.206}, "r2scan_gap_at_one_k_point_ev": 1.294, "largest_force_left_ev_angstrom": 0.888, "structure_from_learned_potential": {"lattice_angstrom": [[9.567, 5.524, 0.0], [-9.567, 5.524, 0.0], [0.0, 0.0, 48.079]], "sites_fractional": [["Ga", 0.0045, 0.5066, 0.5831], ["Ga", 0.1653, 0.8374, 0.5766], ["Ga", 0.0041, 0.002, 0.5833], ["Ga", 0.1565, 0.3285, 0.5836], ["Ga", 0.3317, 0.6667, 0.5855], ["Ga", 0.3377, 0.1835, 0.5901], ["Ga", 0.4947, 0.5093, 0.5825], ["Ga", 0.676, 0.8425, 0.5834], ["Ga", 0.4969, 0.0043, 0.5839], ["Ga", 0.6633, 0.3372, 0.5762], ["Ga", 0.8213, 0.6583, 0.5893], ["Ga", 0.8304, 0.1759, 0.5825], ["N", 0.1704, 0.6728, 0.5694], ["N", 0.3323, 0.0091, 0.572], ["N", 0.1716, 0.1689, 0.5709], ["N", 0.3234, 0.4994, 0.5698], ["N", 0.5016, 0.8382, 0.5716], ["N", 0.4982, 0.3411, 0.57], ["N", 0.6678, 0.6723, 0.5706], ["N", 0.8391, 0.0104, 0.5701], ["N", 0.659, 0.1672, 0.5692], ["N", 0.8339, 0.5026, 0.5704], ["N", 0.992, 0.8265, 0.571], ["N", 0.9977, 0.3389, 0.5691], ["Ga", 0.1678, 0.6659, 0.5287], ["Ga", 0.3352, 0.0038, 0.5297], ["Ga", 0.1682, 0.1673, 0.5304], ["Ga", 0.3314, 0.4997, 0.5296], ["Ga", 0.5001, 0.8332, 0.5303], ["Ga", 0.4971, 0.3338, 0.5291], ["Ga", 0.6674, 0.6674, 0.5301], ["Ga", 0.8341, 0.0012, 0.5296], ["Ga", 0.6661, 0.1654, 0.5283], ["Ga", 0.8354, 0.5027, 0.5292], ["Ga", 0.9965, 0.8319, 0.5295], ["Ga", 0.0005, 0.334, 0.5292], ["N", 0.0, 0.5, 0.5162], ["N", 0.1667, 0.8333, 0.5162], ["N", 0.0, 0.0, 0.5162], ["N", 0.1667, 0.3333, 0.5162], ["N", 0.3333, 0.6667, 0.5162], ["N", 0.3333, 0.1667, 0.5162], ["N", 0.5, 0.5, 0.5162], ["N", 0.6667, 0.8333, 0.5162], ["N", 0.5, 0.0, 0.5162], ["N", 0.6667, 0.3333, 0.5162], ["N", 0.8333, 0.6667, 0.5162], ["N", 0.8333, 0.1667, 0.5162], ["Ga", 0.0, 0.5, 0.4755], ["Ga", 0.1667, 0.8333, 0.4755], ["Ga", 0.0, 0.0, 0.4755], ["Ga", 0.1667, 0.3333, 0.4755], ["Ga", 0.3333, 0.6667, 0.4755], ["Ga", 0.3333, 0.1667, 0.4755], ["Ga", 0.5, 0.5, 0.4755], ["Ga", 0.6667, 0.8333, 0.4755], ["Ga", 0.5, 0.0, 0.4755], ["Ga", 0.6667, 0.3333, 0.4755], ["Ga", 0.8333, 0.6667, 0.4755], ["Ga", 0.8333, 0.1667, 0.4755], ["N", 0.1667, 0.6667, 0.4622], ["N", 0.3333, 1.0, 0.4622], ["N", 0.1667, 0.1667, 0.4622], ["N", 0.3333, 0.5, 0.4622], ["N", 0.5, 0.8333, 0.4622], ["N", 0.5, 0.3333, 0.4622], ["N", 0.6667, 0.6667, 0.4622], ["N", 0.8333, 1.0, 0.4622], ["N", 0.6667, 0.1667, 0.4622], ["N", 0.8333, 0.5, 0.4622], ["N", 0.0, 0.8333, 0.4622], ["N", 1.0, 0.3333, 0.4622], ["Ga", 0.1667, 0.6667, 0.4215], ["Ga", 0.3333, 1.0, 0.4215], ["Ga", 0.1667, 0.1667, 0.4215], ["Ga", 0.3333, 0.5, 0.4215], ["Ga", 0.5, 0.8333, 0.4215], ["Ga", 0.5, 0.3333, 0.4215], ["Ga", 0.6667, 0.6667, 0.4215], ["Ga", 0.8333, 1.0, 0.4215], ["Ga", 0.6667, 0.1667, 0.4215], ["Ga", 0.8333, 0.5, 0.4215], ["Ga", 0.0, 0.8333, 0.4215], ["Ga", 1.0, 0.3333, 0.4215], ["N", 0.0, 0.5, 0.4082], ["N", 0.1667, 0.8333, 0.4082], ["N", 0.0, 0.0, 0.4082], ["N", 0.1667, 0.3333, 0.4082], ["N", 0.3333, 0.6667, 0.4082], ["N", 0.3333, 0.1667, 0.4082], ["N", 0.5, 0.5, 0.4082], ["N", 0.6667, 0.8333, 0.4082], ["N", 0.5, 0.0, 0.4082], ["N", 0.6667, 0.3333, 0.4082], ["N", 0.8333, 0.6667, 0.4082], ["N", 0.8333, 0.1667, 0.4082], ["Ga", 0.0, 0.5, 0.3675], ["Ga", 0.1667, 0.8333, 0.3675], ["Ga", 0.0, 0.0, 0.3675], ["Ga", 0.1667, 0.3333, 0.3675], ["Ga", 0.3333, 0.6667, 0.3675], ["Ga", 0.3333, 0.1667, 0.3675], ["Ga", 0.5, 0.5, 0.3675], ["Ga", 0.6667, 0.8333, 0.3675], ["Ga", 0.5, 0.0, 0.3675], ["Ga", 0.6667, 0.3333, 0.3675], ["Ga", 0.8333, 0.6667, 0.3675], ["Ga", 0.8333, 0.1667, 0.3675], ["N", 0.1667, 0.6667, 0.3542], ["N", 0.3333, 1.0, 0.3542], ["N", 0.1667, 0.1667, 0.3542], ["N", 0.3333, 0.5, 0.3542], ["N", 0.5, 0.8333, 0.3542], ["N", 0.5, 0.3333, 0.3542], ["N", 0.6667, 0.6667, 0.3542], ["N", 0.8333, 1.0, 0.3542], ["N", 0.6667, 0.1667, 0.3542], ["N", 0.8333, 0.5, 0.3542], ["N", 0.0, 0.8333, 0.3542], ["N", 1.0, 0.3333, 0.3542], ["H", 0.3333, 1.0, 0.333], ["H", 0.1667, 0.1667, 0.333], ["H", 0.3333, 0.5, 0.333], ["H", 0.5, 0.8333, 0.333], ["H", 0.6667, 0.6667, 0.333], ["H", 0.6667, 0.1667, 0.333], ["H", 0.8333, 0.5, 0.333], ["H", 0.0, 0.8333, 0.333], ["H", 1.0, 0.3333, 0.333], ["Ga", 0.0021, 0.4962, 0.9958], ["Ga", 0.1564, 0.8299, 0.996], ["Ga", 0.0034, 0.0135, 1.0], ["Ga", 0.1426, 0.299, 0.9966], ["Ga", 0.3267, 0.6647, 0.0017], ["Ga", 0.3438, 0.1647, 0.0009], ["Ga", 0.493, 0.499, 0.9987], ["Ga", 0.666, 0.8286, 0.0018], ["Ga", 0.4978, 0.9929, 0.0086], ["Ga", 0.6679, 0.3345, 0.0078], ["Ga", 0.8272, 0.664, 0.9969], ["Ga", 0.8177, 0.1605, 0.9969], ["N", 0.1589, 0.666, 0.0127], ["N", 0.3279, 0.9901, 0.0133], ["N", 0.1794, 0.1639, 0.0155], ["N", 0.3182, 0.4881, 0.0107], ["N", 0.499, 0.8274, 0.0154], ["N", 0.5015, 0.3365, 0.0136], ["N", 0.6629, 0.6596, 0.0134], ["N", 0.8292, 0.0014, 0.0134], ["N", 0.6604, 0.1649, 0.016], ["N", 0.837, 0.5012, 0.0118], ["N", 0.9923, 0.8344, 0.0111], ["N", 0.9903, 0.3248, 0.0112], ["Ga", 0.1648, 0.6669, 0.0533], ["Ga", 0.3296, 0.9982, 0.0547], ["Ga", 0.1678, 0.1671, 0.0548], ["Ga", 0.3302, 0.4969, 0.0527], ["Ga", 0.5001, 0.8305, 0.0559], ["Ga", 0.4983, 0.334, 0.0549], ["Ga", 0.6668, 0.6652, 0.0538], ["Ga", 0.8335, 0.0009, 0.0538], ["Ga", 0.6685, 0.1667, 0.0564], ["Ga", 0.8374, 0.5035, 0.054], ["Ga", 0.999, 0.834, 0.0526], ["Ga", 0.9994, 0.3328, 0.0525], ["N", 0.0, 0.5, 0.0673], ["N", 0.1667, 0.8333, 0.0673], ["N", 0.0, 0.0, 0.0673], ["N", 0.1667, 0.3333, 0.0673], ["N", 0.3333, 0.6667, 0.0673], ["N", 0.3333, 0.1667, 0.0673], ["N", 0.5, 0.5, 0.0673], ["N", 0.6667, 0.8333, 0.0673], ["N", 0.5, 0.0, 0.0673], ["N", 0.6667, 0.3333, 0.0673], ["N", 0.8333, 0.6667, 0.0673], ["N", 0.8333, 0.1667, 0.0673], ["Ga", 0.0, 0.5, 0.108], ["Ga", 0.1667, 0.8333, 0.108], ["Ga", 0.0, 0.0, 0.108], ["Ga", 0.1667, 0.3333, 0.108], ["Ga", 0.3333, 0.6667, 0.108], ["Ga", 0.3333, 0.1667, 0.108], ["Ga", 0.5, 0.5, 0.108], ["Ga", 0.6667, 0.8333, 0.108], ["Ga", 0.5, 0.0, 0.108], ["Ga", 0.6667, 0.3333, 0.108], ["Ga", 0.8333, 0.6667, 0.108], ["Ga", 0.8333, 0.1667, 0.108], ["N", 0.1667, 0.6667, 0.1214], ["N", 0.3333, 1.0, 0.1214], ["N", 0.1667, 0.1667, 0.1214], ["N", 0.3333, 0.5, 0.1214], ["N", 0.5, 0.8333, 0.1214], ["N", 0.5, 0.3333, 0.1214], ["N", 0.6667, 0.6667, 0.1214], ["N", 0.8333, 1.0, 0.1214], ["N", 0.6667, 0.1667, 0.1214], ["N", 0.8333, 0.5, 0.1214], ["N", 0.0, 0.8333, 0.1214], ["N", 1.0, 0.3333, 0.1214], ["Ga", 0.1667, 0.6667, 0.1621], ["Ga", 0.3333, 1.0, 0.1621], ["Ga", 0.1667, 0.1667, 0.1621], ["Ga", 0.3333, 0.5, 0.1621], ["Ga", 0.5, 0.8333, 0.1621], ["Ga", 0.5, 0.3333, 0.1621], ["Ga", 0.6667, 0.6667, 0.1621], ["Ga", 0.8333, 1.0, 0.1621], ["Ga", 0.6667, 0.1667, 0.1621], ["Ga", 0.8333, 0.5, 0.1621], ["Ga", 0.0, 0.8333, 0.1621], ["Ga", 1.0, 0.3333, 0.1621], ["N", 0.0, 0.5, 0.1754], ["N", 0.1667, 0.8333, 0.1754], ["N", 0.0, 0.0, 0.1754], ["N", 0.1667, 0.3333, 0.1754], ["N", 0.3333, 0.6667, 0.1754], ["N", 0.3333, 0.1667, 0.1754], ["N", 0.5, 0.5, 0.1754], ["N", 0.6667, 0.8333, 0.1754], ["N", 0.5, 0.0, 0.1754], ["N", 0.6667, 0.3333, 0.1754], ["N", 0.8333, 0.6667, 0.1754], ["N", 0.8333, 0.1667, 0.1754], ["Ga", 0.0, 0.5, 0.2161], ["Ga", 0.1667, 0.8333, 0.2161], ["Ga", 0.0, 0.0, 0.2161], ["Ga", 0.1667, 0.3333, 0.2161], ["Ga", 0.3333, 0.6667, 0.2161], ["Ga", 0.3333, 0.1667, 0.2161], ["Ga", 0.5, 0.5, 0.2161], ["Ga", 0.6667, 0.8333, 0.2161], ["Ga", 0.5, 0.0, 0.2161], ["Ga", 0.6667, 0.3333, 0.2161], ["Ga", 0.8333, 0.6667, 0.2161], ["Ga", 0.8333, 0.1667, 0.2161], ["N", 0.1667, 0.6667, 0.2294], ["N", 0.3333, 1.0, 0.2294], ["N", 0.1667, 0.1667, 0.2294], ["N", 0.3333, 0.5, 0.2294], ["N", 0.5, 0.8333, 0.2294], ["N", 0.5, 0.3333, 0.2294], ["N", 0.6667, 0.6667, 0.2294], ["N", 0.8333, 1.0, 0.2294], ["N", 0.6667, 0.1667, 0.2294], ["N", 0.8333, 0.5, 0.2294], ["N", 0.0, 0.8333, 0.2294], ["N", 1.0, 0.3333, 0.2294], ["H", 0.3333, 1.0, 0.2506], ["H", 0.1667, 0.1667, 0.2506], ["H", 0.3333, 0.5, 0.2506], ["H", 0.5, 0.8333, 0.2506], ["H", 0.6667, 0.6667, 0.2506], ["H", 0.6667, 0.1667, 0.2506], ["H", 0.8333, 0.5, 0.2506], ["H", 0.0, 0.8333, 0.2506], ["H", 1.0, 0.3333, 0.2506], ["O", 0.025, 0.536, 0.6205], ["N", 0.2131, 0.9027, 0.6598], ["O", 0.5607, 0.7653, 0.7297], ["O", 0.4681, 0.515, 0.6196], ["O", 0.6219, 0.9511, 0.8389], ["N", 0.2973, 0.6324, 0.9104], ["Y", 0.5885, 0.4627, 0.6466], ["Y", 0.866, 0.3162, 0.931], ["N", 0.5283, 0.3677, 0.7328], ["Y", 0.9218, 0.1078, 0.6423], ["O", 0.4456, 0.1098, 0.6923], ["N", 0.1059, 0.738, 0.8997], ["Y", 0.8262, 0.0008, 0.9423], ["O", 0.9122, 0.2627, 0.6718], ["N", 0.7312, 0.1371, 0.9607], ["N", 0.2647, 0.6285, 0.8498], ["O", 0.6388, 0.7767, 0.7866], ["Y", 0.3387, 0.4834, 0.8736], ["O", 0.8325, 0.3457, 0.8018], ["Y", 0.0128, 0.7868, 0.8525], ["Y", 0.689, 0.7226, 0.8789], ["O", 0.3774, 0.7629, 0.7835], ["O", 0.1856, 0.2622, 0.6849], ["Hf", 0.1835, 0.6749, 0.9405], ["Y", 0.1965, 0.1817, 0.8265], ["Y", 0.4639, 0.737, 0.8234], ["O", 0.6558, 0.2963, 0.9223], ["Y", 0.5658, 0.9116, 0.7622], ["O", 0.6927, 0.8776, 0.6218], ["N", 0.52, 0.1963, 0.8231], ["Hf", 0.1714, 0.2749, 0.7675], ["O", 0.496, 0.5045, 0.9607], ["N", 0.3363, 0.6745, 0.6247], ["Y", 0.5913, 0.5903, 0.7558], ["O", 0.1128, 0.2877, 0.8539], ["O", 0.271, 0.734, 0.722], ["O", 0.6563, 0.3276, 0.6658], ["N", 0.8913, 0.4167, 0.7289], ["O", 0.213, 0.5452, 0.6779], ["Y", 0.2836, 0.9368, 0.7149], ["Y", 0.674, 0.0354, 0.8817], ["Hf", 0.3628, 0.3593, 0.7118], ["N", 0.4765, 0.5328, 0.6835], ["Y", 0.3793, 0.1197, 0.8696], ["O", 0.3511, 0.7246, 0.9651], ["Y", 0.5224, 0.0939, 0.9396], ["O", 0.8867, 0.907, 0.857], ["Hf", 0.9615, 0.7478, 0.9271], ["O", 0.8062, 0.2349, 0.8536], ["O", 0.9679, 0.9278, 0.9207], ["O", 0.8131, 0.6359, 0.9579], ["O", 0.517, 0.5499, 0.9048], ["N", 0.2964, 0.4781, 0.7344], ["Y", 0.0442, 0.3747, 0.7045], ["Y", 0.4576, 0.2165, 0.77], ["O", 0.1155, 0.2928, 0.6212], ["O", 0.9697, 0.6168, 0.676], ["Y", 0.8503, 0.3837, 0.6457], ["Y", 0.0238, 0.1042, 0.8844], ["O", 0.9349, 0.7923, 0.8069], ["Y", 0.0984, 0.9154, 0.7719], ["O", 0.7401, 0.063, 0.7899], ["Y", 0.1826, 0.0701, 0.9426], ["O", 0.7631, 0.6753, 0.7261], ["N", 0.0476, 0.1397, 0.9671], ["O", 0.0006, 0.9822, 0.6208], ["O", 0.9945, 0.2057, 0.7357], ["Hf", 0.398, 0.0784, 0.6512], ["O", 0.6635, 0.8218, 0.9642], ["Y", 0.6502, 0.2829, 0.7116], ["N", 0.0207, 0.5023, 0.9565], ["Y", 0.8275, 0.925, 0.8099], ["O", 0.0942, 0.4028, 0.7852], ["N", 0.3903, 0.224, 0.6279], ["O", 0.8121, 0.2008, 0.6194], ["Y", 0.8573, 0.2572, 0.7624], ["N", 0.8888, 0.9337, 0.6769], ["O", 0.6615, 0.498, 0.7872], ["Hf", 0.5136, 0.8389, 0.6376], ["N", 0.0462, 0.087, 0.7893], ["O", 0.4933, 0.003, 0.6243], ["O", 0.0706, 0.8901, 0.7252], ["O", 0.2366, 0.1832, 0.7378], ["N", 0.14, 0.8364, 0.9562], ["Y", 0.285, 0.4402, 0.6463], ["N", 0.5349, 0.6083, 0.8458], ["Y", 0.4898, 0.6828, 0.9369], ["Y", 0.9683, 0.8199, 0.6499], ["O", 0.0438, 0.6844, 0.7647], ["O", 0.1932, 0.9914, 0.8455], ["O", 0.2305, 0.1438, 0.9013], ["Y", 0.8767, 0.5711, 0.7955], ["O", 0.624, 0.1407, 0.7479], ["Y", 0.1984, 0.6105, 0.7629], ["N", 0.8805, 0.1519, 0.9066], ["O", 0.6532, 0.8558, 0.9071], ["O", 0.3735, 0.3085, 0.8568], ["O", 0.8017, 0.6318, 0.8998], ["N", 0.4504, 0.9832, 0.8954], ["Y", 0.0438, 0.0686, 0.7093], ["O", 0.5146, 0.8156, 0.6778], ["N", 0.7948, 0.6159, 0.6275], ["O", 0.3906, 0.1574, 0.963], ["N", 0.3412, 0.3223, 0.7929], ["Hf", 0.2877, 0.7598, 0.8829], ["Y", 0.0223, 0.4177, 0.8352], ["Y", 0.6327, 0.4808, 0.9307], ["O", 0.3157, 0.9959, 0.7601], ["Y", 0.1648, 0.6801, 0.6519], ["O", 0.9696, 0.5862, 0.8358], ["Y", 0.6901, 0.7652, 0.6938], ["Hf", 0.6834, 0.1628, 0.821], ["Y", 0.5274, 0.4193, 0.8245], ["Y", 0.9379, 0.6392, 0.72], ["Hf", 0.3803, 0.6447, 0.7051]]}, "structure_after_r2scan": {"lattice_angstrom": [[9.567, 5.524, 0.0], [-9.567, 5.524, 0.0], [0.0, 0.0, 48.079]], "sites_fractional": [["Ga", 0.0066, 0.5049, 0.5824], ["Ga", 0.17, 0.8403, 0.5849], ["Ga", 0.0046, 0.0002, 0.5824], ["Ga", 0.1602, 0.3278, 0.5839], ["Ga", 0.3348, 0.6667, 0.5856], ["Ga", 0.342, 0.1811, 0.5878], ["Ga", 0.4964, 0.5071, 0.5822], ["Ga", 0.6776, 0.8387, 0.5828], ["Ga", 0.5004, 0.0035, 0.5836], ["Ga", 0.6644, 0.3367, 0.5769], ["Ga", 0.823, 0.6554, 0.5882], ["Ga", 0.8331, 0.1715, 0.5826], ["N", 0.1728, 0.6765, 0.5709], ["N", 0.3348, 0.0066, 0.572], ["N", 0.1731, 0.168, 0.5705], ["N", 0.3253, 0.4988, 0.5698], ["N", 0.5044, 0.8374, 0.5712], ["N", 0.5013, 0.3419, 0.5689], ["N", 0.6688, 0.6696, 0.57], ["N", 0.8394, 0.0072, 0.5695], ["N", 0.6634, 0.1679, 0.5695], ["N", 0.8362, 0.5005, 0.5698], ["N", 0.9978, 0.826, 0.5717], ["N", 0.0, 0.336, 0.5693], ["Ga", 0.1685, 0.6684, 0.53], ["Ga", 0.3335, 0.0017, 0.5304], ["Ga", 0.1684, 0.1674, 0.5302], ["Ga", 0.3315, 0.4997, 0.5298], ["Ga", 0.5002, 0.8332, 0.5303], ["Ga", 0.4979, 0.334, 0.5288], ["Ga", 0.6676, 0.6671, 0.5299], ["Ga", 0.8342, 0.0009, 0.5294], ["Ga", 0.6663, 0.1655, 0.5287], ["Ga", 0.8353, 0.5023, 0.5292], ["Ga", 0.9988, 0.8314, 0.5305], ["Ga", 0.0007, 0.3337, 0.5294], ["N", 0.0, 0.5, 0.5162], ["N", 0.1667, 0.8333, 0.5162], ["N", 0.0, 0.0, 0.5162], ["N", 0.1667, 0.3333, 0.5162], ["N", 0.3333, 0.6667, 0.5162], ["N", 0.3333, 0.1667, 0.5162], ["N", 0.5, 0.5, 0.5162], ["N", 0.6667, 0.8333, 0.5162], ["N", 0.5, 0.0, 0.5162], ["N", 0.6667, 0.3333, 0.5162], ["N", 0.8333, 0.6667, 0.5162], ["N", 0.8333, 0.1667, 0.5162], ["Ga", 0.0, 0.5, 0.4755], ["Ga", 0.1667, 0.8333, 0.4755], ["Ga", 0.0, 0.0, 0.4755], ["Ga", 0.1667, 0.3333, 0.4755], ["Ga", 0.3333, 0.6667, 0.4755], ["Ga", 0.3333, 0.1667, 0.4755], ["Ga", 0.5, 0.5, 0.4755], ["Ga", 0.6667, 0.8333, 0.4755], ["Ga", 0.5, 0.0, 0.4755], ["Ga", 0.6667, 0.3333, 0.4755], ["Ga", 0.8333, 0.6667, 0.4755], ["Ga", 0.8333, 0.1667, 0.4755], ["N", 0.1667, 0.6667, 0.4622], ["N", 0.3333, 1.0, 0.4622], ["N", 0.1667, 0.1667, 0.4622], ["N", 0.3333, 0.5, 0.4622], ["N", 0.5, 0.8333, 0.4622], ["N", 0.5, 0.3333, 0.4622], ["N", 0.6667, 0.6667, 0.4622], ["N", 0.8333, 1.0, 0.4622], ["N", 0.6667, 0.1667, 0.4622], ["N", 0.8333, 0.5, 0.4622], ["N", 0.0, 0.8333, 0.4622], ["N", 1.0, 0.3333, 0.4622], ["Ga", 0.1667, 0.6667, 0.4215], ["Ga", 0.3333, 1.0, 0.4215], ["Ga", 0.1667, 0.1667, 0.4215], ["Ga", 0.3333, 0.5, 0.4215], ["Ga", 0.5, 0.8333, 0.4215], ["Ga", 0.5, 0.3333, 0.4215], ["Ga", 0.6667, 0.6667, 0.4215], ["Ga", 0.8333, 1.0, 0.4215], ["Ga", 0.6667, 0.1667, 0.4215], ["Ga", 0.8333, 0.5, 0.4215], ["Ga", 0.0, 0.8333, 0.4215], ["Ga", 1.0, 0.3333, 0.4215], ["N", 0.0, 0.5, 0.4082], ["N", 0.1667, 0.8333, 0.4082], ["N", 0.0, 0.0, 0.4082], ["N", 0.1667, 0.3333, 0.4082], ["N", 0.3333, 0.6667, 0.4082], ["N", 0.3333, 0.1667, 0.4082], ["N", 0.5, 0.5, 0.4082], ["N", 0.6667, 0.8333, 0.4082], ["N", 0.5, 0.0, 0.4082], ["N", 0.6667, 0.3333, 0.4082], ["N", 0.8333, 0.6667, 0.4082], ["N", 0.8333, 0.1667, 0.4082], ["Ga", 0.0, 0.5, 0.3675], ["Ga", 0.1667, 0.8333, 0.3675], ["Ga", 0.0, 0.0, 0.3675], ["Ga", 0.1667, 0.3333, 0.3675], ["Ga", 0.3333, 0.6667, 0.3675], ["Ga", 0.3333, 0.1667, 0.3675], ["Ga", 0.5, 0.5, 0.3675], ["Ga", 0.6667, 0.8333, 0.3675], ["Ga", 0.5, 0.0, 0.3675], ["Ga", 0.6667, 0.3333, 0.3675], ["Ga", 0.8333, 0.6667, 0.3675], ["Ga", 0.8333, 0.1667, 0.3675], ["N", 0.1667, 0.6667, 0.3542], ["N", 0.3333, 1.0, 0.3542], ["N", 0.1667, 0.1667, 0.3542], ["N", 0.3333, 0.5, 0.3542], ["N", 0.5, 0.8333, 0.3542], ["N", 0.5, 0.3333, 0.3542], ["N", 0.6667, 0.6667, 0.3542], ["N", 0.8333, 1.0, 0.3542], ["N", 0.6667, 0.1667, 0.3542], ["N", 0.8333, 0.5, 0.3542], ["N", 0.0, 0.8333, 0.3542], ["N", 1.0, 0.3333, 0.3542], ["H", 0.3333, 1.0, 0.333], ["H", 0.1667, 0.1667, 0.333], ["H", 0.3333, 0.5, 0.333], ["H", 0.5, 0.8333, 0.333], ["H", 0.6667, 0.6667, 0.333], ["H", 0.6667, 0.1667, 0.333], ["H", 0.8333, 0.5, 0.333], ["H", 0.0, 0.8333, 0.333], ["H", 1.0, 0.3333, 0.333], ["Ga", 0.0049, 0.4957, 0.996], ["Ga", 0.1585, 0.8297, 0.9961], ["Ga", 0.0063, 0.0143, 0.9999], ["Ga", 0.1445, 0.2989, 0.9963], ["Ga", 0.3295, 0.6654, 0.0016], ["Ga", 0.3457, 0.1647, 0.0007], ["Ga", 0.4954, 0.4996, 0.9985], ["Ga", 0.6689, 0.8292, 0.0017], ["Ga", 0.5, 0.9932, 0.0077], ["Ga", 0.6693, 0.3336, 0.007], ["Ga", 0.8296, 0.6637, 0.9969], ["Ga", 0.819, 0.1611, 0.997], ["N", 0.1616, 0.6661, 0.0129], ["N", 0.3301, 0.9907, 0.0134], ["N", 0.1818, 0.1646, 0.0156], ["N", 0.3209, 0.489, 0.0108], ["N", 0.5016, 0.8282, 0.0153], ["N", 0.5033, 0.3365, 0.0136], ["N", 0.6653, 0.6599, 0.0135], ["N", 0.8319, 0.0021, 0.0135], ["N", 0.6617, 0.1648, 0.0162], ["N", 0.8386, 0.5007, 0.0119], ["N", 0.9941, 0.8349, 0.0112], ["N", 0.9925, 0.3242, 0.0115], ["Ga", 0.1651, 0.6669, 0.0532], ["Ga", 0.3301, 0.9981, 0.0544], ["Ga", 0.1682, 0.1672, 0.0547], ["Ga", 0.3302, 0.4967, 0.0524], ["Ga", 0.5004, 0.8309, 0.0555], ["Ga", 0.4986, 0.3342, 0.0546], ["Ga", 0.6671, 0.6653, 0.0536], ["Ga", 0.8337, 0.0011, 0.0536], ["Ga", 0.6682, 0.1667, 0.0562], ["Ga", 0.8373, 0.5032, 0.0537], ["Ga", 0.999, 0.834, 0.0525], ["Ga", 0.9996, 0.3325, 0.0524], ["N", 0.0, 0.5, 0.0673], ["N", 0.1667, 0.8333, 0.0673], ["N", 0.0, 0.0, 0.0673], ["N", 0.1667, 0.3333, 0.0673], ["N", 0.3333, 0.6667, 0.0673], ["N", 0.3333, 0.1667, 0.0673], ["N", 0.5, 0.5, 0.0673], ["N", 0.6667, 0.8333, 0.0673], ["N", 0.5, 0.0, 0.0673], ["N", 0.6667, 0.3333, 0.0673], ["N", 0.8333, 0.6667, 0.0673], ["N", 0.8333, 0.1667, 0.0673], ["Ga", 0.0, 0.5, 0.108], ["Ga", 0.1667, 0.8333, 0.108], ["Ga", 0.0, 0.0, 0.108], ["Ga", 0.1667, 0.3333, 0.108], ["Ga", 0.3333, 0.6667, 0.108], ["Ga", 0.3333, 0.1667, 0.108], ["Ga", 0.5, 0.5, 0.108], ["Ga", 0.6667, 0.8333, 0.108], ["Ga", 0.5, 0.0, 0.108], ["Ga", 0.6667, 0.3333, 0.108], ["Ga", 0.8333, 0.6667, 0.108], ["Ga", 0.8333, 0.1667, 0.108], ["N", 0.1667, 0.6667, 0.1214], ["N", 0.3333, 1.0, 0.1214], ["N", 0.1667, 0.1667, 0.1214], ["N", 0.3333, 0.5, 0.1214], ["N", 0.5, 0.8333, 0.1214], ["N", 0.5, 0.3333, 0.1214], ["N", 0.6667, 0.6667, 0.1214], ["N", 0.8333, 1.0, 0.1214], ["N", 0.6667, 0.1667, 0.1214], ["N", 0.8333, 0.5, 0.1214], ["N", 0.0, 0.8333, 0.1214], ["N", 1.0, 0.3333, 0.1214], ["Ga", 0.1667, 0.6667, 0.1621], ["Ga", 0.3333, 1.0, 0.1621], ["Ga", 0.1667, 0.1667, 0.1621], ["Ga", 0.3333, 0.5, 0.1621], ["Ga", 0.5, 0.8333, 0.1621], ["Ga", 0.5, 0.3333, 0.1621], ["Ga", 0.6667, 0.6667, 0.1621], ["Ga", 0.8333, 1.0, 0.1621], ["Ga", 0.6667, 0.1667, 0.1621], ["Ga", 0.8333, 0.5, 0.1621], ["Ga", 0.0, 0.8333, 0.1621], ["Ga", 1.0, 0.3333, 0.1621], ["N", 0.0, 0.5, 0.1754], ["N", 0.1667, 0.8333, 0.1754], ["N", 0.0, 0.0, 0.1754], ["N", 0.1667, 0.3333, 0.1754], ["N", 0.3333, 0.6667, 0.1754], ["N", 0.3333, 0.1667, 0.1754], ["N", 0.5, 0.5, 0.1754], ["N", 0.6667, 0.8333, 0.1754], ["N", 0.5, 0.0, 0.1754], ["N", 0.6667, 0.3333, 0.1754], ["N", 0.8333, 0.6667, 0.1754], ["N", 0.8333, 0.1667, 0.1754], ["Ga", 0.0, 0.5, 0.2161], ["Ga", 0.1667, 0.8333, 0.2161], ["Ga", 0.0, 0.0, 0.2161], ["Ga", 0.1667, 0.3333, 0.2161], ["Ga", 0.3333, 0.6667, 0.2161], ["Ga", 0.3333, 0.1667, 0.2161], ["Ga", 0.5, 0.5, 0.2161], ["Ga", 0.6667, 0.8333, 0.2161], ["Ga", 0.5, 0.0, 0.2161], ["Ga", 0.6667, 0.3333, 0.2161], ["Ga", 0.8333, 0.6667, 0.2161], ["Ga", 0.8333, 0.1667, 0.2161], ["N", 0.1667, 0.6667, 0.2294], ["N", 0.3333, 1.0, 0.2294], ["N", 0.1667, 0.1667, 0.2294], ["N", 0.3333, 0.5, 0.2294], ["N", 0.5, 0.8333, 0.2294], ["N", 0.5, 0.3333, 0.2294], ["N", 0.6667, 0.6667, 0.2294], ["N", 0.8333, 1.0, 0.2294], ["N", 0.6667, 0.1667, 0.2294], ["N", 0.8333, 0.5, 0.2294], ["N", 0.0, 0.8333, 0.2294], ["N", 1.0, 0.3333, 0.2294], ["H", 0.3333, 1.0, 0.2506], ["H", 0.1667, 0.1667, 0.2506], ["H", 0.3333, 0.5, 0.2506], ["H", 0.5, 0.8333, 0.2506], ["H", 0.6667, 0.6667, 0.2506], ["H", 0.6667, 0.1667, 0.2506], ["H", 0.8333, 0.5, 0.2506], ["H", 0.0, 0.8333, 0.2506], ["H", 1.0, 0.3333, 0.2506], ["O", 0.0237, 0.5188, 0.6201], ["N", 0.2029, 0.8857, 0.6349], ["O", 0.5772, 0.757, 0.7287], ["O", 0.4719, 0.5074, 0.6194], ["O", 0.6385, 0.9539, 0.8383], ["N", 0.304, 0.6357, 0.9106], ["Y", 0.5907, 0.4497, 0.6455], ["Y", 0.8688, 0.3176, 0.931], ["N", 0.5377, 0.3681, 0.7326], ["Y", 0.9448, 0.1139, 0.6442], ["O", 0.4083, 0.0997, 0.6879], ["N", 0.1109, 0.7369, 0.9006], ["Y", 0.8317, 0.0043, 0.9421], ["O", 0.9241, 0.2663, 0.6719], ["N", 0.7338, 0.1394, 0.961], ["N", 0.2768, 0.6369, 0.8503], ["O", 0.6556, 0.7786, 0.7851], ["Y", 0.346, 0.4895, 0.8738], ["O", 0.8378, 0.3442, 0.8002], ["Y", 0.02, 0.7888, 0.8519], ["Y", 0.6975, 0.7285, 0.8793], ["O", 0.3914, 0.7582, 0.7833], ["O", 0.1886, 0.2574, 0.6853], ["Hf", 0.1864, 0.673, 0.9408], ["Y", 0.2042, 0.1875, 0.8276], ["Y", 0.4731, 0.7413, 0.8238], ["O", 0.6598, 0.2987, 0.9222], ["Y", 0.575, 0.9012, 0.7605], ["O", 0.6931, 0.8593, 0.6212], ["N", 0.5337, 0.2024, 0.8251], ["Hf", 0.1789, 0.2748, 0.7679], ["O", 0.5001, 0.506, 0.9608], ["N", 0.3485, 0.6743, 0.6248], ["Y", 0.6083, 0.5928, 0.7548], ["O", 0.1216, 0.2942, 0.8544], ["O", 0.3095, 0.7563, 0.7247], ["O", 0.6652, 0.3231, 0.6663], ["N", 0.9, 0.4166, 0.7279], ["O", 0.2213, 0.5534, 0.6786], ["Y", 0.3318, 0.9669, 0.7238], ["Y", 0.6827, 0.0391, 0.8811], ["Hf", 0.3712, 0.3571, 0.7111], ["N", 0.4821, 0.5271, 0.683], ["Y", 0.3934, 0.124, 0.868], ["O", 0.355, 0.7257, 0.9652], ["Y", 0.5258, 0.0955, 0.9386], ["O", 0.8966, 0.9112, 0.8569], ["Hf", 0.9667, 0.7495, 0.9272], ["O", 0.8198, 0.237, 0.8524], ["O", 0.9732, 0.9296, 0.9209], ["O", 0.8183, 0.6349, 0.9582], ["O", 0.5249, 0.556, 0.9048], ["N", 0.3034, 0.4776, 0.7335], ["Y", 0.0583, 0.3723, 0.7046], ["Y", 0.4703, 0.2369, 0.7726], ["O", 0.1296, 0.2975, 0.6216], ["O", 0.9952, 0.6533, 0.6756], ["Y", 0.8503, 0.3657, 0.6445], ["Y", 0.0304, 0.1083, 0.8846], ["O", 0.94, 0.7906, 0.8074], ["Y", 0.1104, 0.9168, 0.7747], ["O", 0.7394, 0.0642, 0.7877], ["Y", 0.1881, 0.0715, 0.942], ["O", 0.7845, 0.6796, 0.7261], ["N", 0.0525, 0.1399, 0.9672], ["O", 0.9979, 0.9841, 0.6197], ["O", 0.0038, 0.201, 0.736], ["Hf", 0.3841, 0.0615, 0.646], ["O", 0.67, 0.8238, 0.9643], ["Y", 0.6581, 0.284, 0.7104], ["N", 0.0266, 0.4983, 0.9569], ["Y", 0.8347, 0.9275, 0.81], ["O", 0.0991, 0.4012, 0.7842], ["N", 0.4104, 0.2247, 0.6245], ["O", 0.8194, 0.1859, 0.62], ["Y", 0.8654, 0.2548, 0.7612], ["N", 0.9042, 0.932, 0.6774], ["O", 0.6649, 0.49, 0.7871], ["Hf", 0.5254, 0.8399, 0.6374], ["N", 0.0555, 0.0882, 0.7903], ["O", 0.5093, 0.0049, 0.6237], ["O", 0.1069, 0.8976, 0.727], ["O", 0.2508, 0.1865, 0.7391], ["N", 0.1431, 0.8346, 0.9565], ["Y", 0.2968, 0.4497, 0.6463], ["N", 0.5463, 0.615, 0.846], ["Y", 0.4965, 0.6864, 0.9368], ["Y", 0.9652, 0.8106, 0.646], ["O", 0.0594, 0.6862, 0.7656], ["O", 0.2018, 0.9936, 0.8448], ["O", 0.2351, 0.146, 0.9011], ["Y", 0.8842, 0.5691, 0.7947], ["O", 0.609, 0.1111, 0.7403], ["Y", 0.2118, 0.6107, 0.7629], ["N", 0.887, 0.1561, 0.9069], ["O", 0.659, 0.8606, 0.9071], ["O", 0.383, 0.3135, 0.8573], ["O", 0.807, 0.634, 0.9001], ["N", 0.4597, 0.9874, 0.8948], ["Y", 0.0594, 0.0616, 0.7101], ["O", 0.5295, 0.8151, 0.6776], ["N", 0.7936, 0.6046, 0.6261], ["O", 0.3943, 0.1563, 0.9632], ["N", 0.3487, 0.3283, 0.7942], ["Hf", 0.2947, 0.7638, 0.8834], ["Y", 0.0293, 0.4182, 0.8346], ["Y", 0.6368, 0.4831, 0.9304], ["O", 0.3315, 0.0109, 0.7676], ["Y", 0.1647, 0.6737, 0.6479], ["O", 0.9732, 0.5849, 0.8351], ["Y", 0.7044, 0.76, 0.6927], ["Hf", 0.6929, 0.1649, 0.8205], ["Y", 0.5384, 0.4276, 0.8259], ["Y", 0.9637, 0.6537, 0.7198], ["Hf", 0.3921, 0.648, 0.7047]]}, "definitions": "The barrier for holes is the channel's valence edge less the insulator's, and that for electrons is the insulator's conduction edge less the channel's. By our own rule, the glass's valence edge passes over one filled level for every 20 anions, which in oxides usually puts it 0.2 to 0.7 eV under the highest, and with nitrogen can put it further. Its conduction edge passes over up to as many empty levels that are spread over fewer than ten atoms.", "run_times": ["r²SCAN and HSE06 on the channel's crystal (4 atoms): 11 s on 16 vCPUs (Intel Xeon).", "melt, quench and vibrations of the glass with PET-MAD, 6 runs (98 atoms): 739 to 2,068 s each on 4 vCPUs (AMD EPYC, Intel Xeon).", "r²SCAN relaxation of the glass in the DFT code, 6 runs (98 atoms): 296 to 1,064 s each on 16 vCPUs (AMD EPYC, Intel Xeon).", "levels of the glass in the DFT code, once with HSE06 and twice with dielectric-dependent PBE0, 6 runs (98 atoms): 230 to 785 s each on 16 vCPUs (AMD EPYC, Intel Xeon).", "melt and quench of the insulator on the channel with PET-MAD, 10 runs (283 atoms): 484 to 1,239 s each on 16 vCPUs (AMD EPYC, Intel Xeon).", "r²SCAN relaxation of the stack in the DFT code, 10 runs (373 atoms): 462 to 1,413 s each on 16 vCPUs (Intel Xeon)."]}